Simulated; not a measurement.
{"formula": "SnS2", "space_group": "R-3m", "property": "point defect", "of": {"defect": "F on S's site", "site": ["S", "6c", 0, 0, 0.1385]}, "method": {"name": "r²SCAN+rVV10 supercell at one k-point, searched from several starting structures in PBEsol, corrected for its size, and set against HSE06's band edges", "program": "VASP 6.6.1, with our DFT code for the band edges and the permittivity, and pydefect 0.10.1 for the correction", "known_error": "Twenty donors' levels were 0.15 eV from measured ones on average, but the seven deeper than 0.1 eV were 0.4 off and the worst 1.4; formation energies were 0.5 eV off for Schottky and Frenkel pairs, nearly all in halides, and a like calculation of neutral oxygen vacancies was 0.8 eV off."}, "notes": ["Charges from +1 to −1 were calculated, in a supercell of 63 atoms whose images lie 9.7 Å apart. There, at one mean-value k-point, away from Γ, VASP relaxed 13 defect structures with PBEsol, and then, with r²SCAN+rVV10, the best at each charge that the defect held. A relaxation stops, often at its first step in the second functional, once it is predicted to gain under 4 meV more in the first or 8 meV in the second, and that gain is counted. One that runs out of steps may have up to 50 meV left. The size correction (after Kumagai and Oba) uses a static permittivity of 5.6 to 16.9 by axis. Of three sites it is on the one that is lowest at a charge of +1, by 0.01 and 0.01 eV in PBEsol. Its other charges were started only there, and on another site its levels may differ.", "Only the nearest neighbours are listed, so longer bonds may be left out.", "The remaining notes are on the crystal's structure and ground state.", "The gap in r²SCAN+rVV10 is typically 20 to 30% too narrow, by our tests."], "caution": "Some of these results are doubtful; see the notes after them.", "structure": {"cell": {"a": 3.661, "c": 53.699}, "sites": [["Sn", "3a", 0, 0, 0], ["Sn", "6c", 0, 0, 0.4445], ["S", "6c", 0, 0, 0.1385], ["S", "6c", 0, 0, 0.2494], ["S", "6c", 0, 0, 0.3606]], "relaxed_in": "r²SCAN+rVV10", "starting_structure": "a calculated one from the Materials Cloud three-dimensional crystals database, as copied in the data set Massive Atomic Diversity"}, "values": {"host_band_gap_eV": 2.27, "stable_charges": [1, 0], "further_charges_may_be_stable": true, "transition_levels": [{"charges": "+1/0", "above_valence_band_eV": null, "below_conduction_band_eV": null}], "formation_energy_with_fermi_level_at_valence_band_top_eV": {"+1": -0.95, "0": null, "-1": 3.2}, "formation_energy_with_fermi_level_in_mid_gap_eV": 0.18, "growth_for_these_energies": {"favours_the_defect": "most", "chemical_potentials_from_elements_at_0_K_eV": {"F": -3.4, "S": -0.52}, "in_equilibrium_with": ["solid Sn₂S₃ from the Materials Project", "solid Sn₃F₈ from the Materials Project"]}, "unpaired_electrons": {"+1": 0, "0": 1}}, "ground_state": {"method": "r²SCAN+rVV10", "program": "our DFT code", "energy_above_hull_meV_per_atom": 0, "magnetic_order": "none"}, "notes_on_the_results": {"notes": ["Aligned by the mean electrostatic potential, HSE06's valence-band top lies 0.39 eV below r²SCAN+rVV10's, and its conduction-band bottom 0.19 eV above r²SCAN+rVV10's, whose gap is 1.69 eV with the supercell's settings. These values leave out spin–orbit coupling, which hardly changes the ground state's gap. Unless it is said below, a deep level stays put while those edges move, so its depth changes by that edge's shift.", "It isn't known whether the defect can turn negative.", "At a charge of +1, it has 3 Sn at 2.37 Å, where S had 3 Sn at 2.57 Å, and lies 0.6 Å off the site. At a charge of 0 the defect has the localised electron. 34% of its orbital is on one Sn, with 42% in all on four S nearby. The Sn's bond to F, of 2.37 Å, lengthens by 0.23 Å, and its 5 bonds to S, of 2.52 to 2.56 Å, lengthen by between 0.06 and 0.11 Å.", "At a charge of −1 it or the atoms near it can rearrange, but the best such structure that was found misses being stable by 0.08 eV where it comes nearest: it has 3 Sn at 2.23 to 2.71 Å, where S had 3 Sn at 2.57 Å, and lies 0.7 Å off the site.", "The following capture's numbers are only for information, and aren't settled, since the energy of one of its two charges isn't. At a charge of 0 the defect can capture a hole from the valence-band top, which frees 1.80 eV. The atoms then move, by 3.9 amu^½ Å in mass-weighted distance, and give 0.63 eV to phonons, so the emission peaks at 1.17 eV. Of that relaxation, 0.15 eV is the correction for the cell's size, mostly for the ions' polarisation beyond it. The motion and its forces are only those within the cell. By the forces that set off that motion, the phonons' mean energy is 28 meV, and so the Huang–Rhys factor is 23. That makes the band 0.31 eV wide at half its height in the cold, and 0.45 eV at 300 K. The two states' parabolas cross 0.54 eV up, which is the classical barrier to capture without light. Any error in HSE06's gap passes into these energies.", "At a charge of 0 the electron is loosely trapped. In our tests such ones came out up to 1.1 eV deeper than in HSE06, so that charge's energy and levels aren't settled.", "These numbers aren't settled, and are only for information. With the Fermi level at the valence-band top, the formation energy came out at 0.85 eV at a charge of 0. A localised carrier's energy is from an orbital of the distorted cell without it, and moves with its band edge from r²SCAN to HSE06. Counted from the valence-band top, the runs put the level (+1/0) at 1.80 eV.", "F₂ is taken as no richer than at 1000 K and 1 bar, and all else is at 0 K. With the Fermi level less than 0.95 eV above the valence-band top its energy is below zero, so it would form until it had pushed the Fermi level back."]}, "run_times": {"this_property": ["Our DFT code, r²SCAN single point, 2 runs (9 atoms): 4 s (49 k-points) and 8 s (200 k-points) on 4 vCPUs (AMD EPYC).", "Our DFT code, r²SCAN single point with band energies, 3 runs (9 atoms): from 6 s (49 k-points, bands at 28 k-points) to 8 s (49 k-points, bands at 39 k-points) on 4 vCPUs (AMD EPYC), summing to 21 s.", "Our DFT code, HSE06 single point with band energies (9 atoms, 49 k-points, bands at 2 k-points): 26 s on 16 vCPUs (AMD EPYC).", "Our DFT code, r²SCAN DFPT Γ-point phonons, permittivity and Born charges with their ground state (9 atoms, 100 k-points, further k-points of its own for the field's response): 23 s on 16 vCPUs (AMD EPYC).", "pydefect, finite-size charge corrections, 18 runs: 2 to 5 s each on 4 vCPUs, summing to 56 s.", "Its runs, timed or not, include those on the perfect crystal, and any on an element, but not those behind its hull of competing phases."]}}